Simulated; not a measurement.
{"material": "amorphous Si₀.₅Y₀.₅O₁.₂₇N₀.₃₂ on GaN", "family": "amorphous insulators on GaN and silicon carbide", "design": {"channel": "GaN", "host": "Y", "guest": "Si", "share": 0.5, "nitrogen": 0.2}, "what": "one cell of amorphous Si₀.₅Y₀.₅O₁.₂₇N₀.₃₂", "formula": "Y21N13O54Si21", "method": "Quenched from the melt with the learned potential PET-MAD, which also gave the vibrations, and relaxed with its cell in r²SCAN (our DFT code). The gap with vibrations is from one snapshot, so its difference from the gap at rest is noisy. A gap is at Γ. It passes over one filled level for every 20 anions, and up to as many empty ones that are spread over fewer than ten atoms. The optical permittivity is from r²SCAN in VASP.", "check_against_measurements": {"summary": "Barriers for holes were compared with 18 photoemission values from three groups, mostly of simple oxides on GaN. A change of insulator within one group's values was 0.63 eV off, against 1.03 eV for predicting no change, but among the metal oxides alone it was hardly better than predicting no change. Barriers for electrons failed the same check (1.6 eV off, no better than no change), and oxynitrides, the interface's own dipole and the other properties are unchecked.", "properties": {"barrier for holes": {"bar": "missed, with an error in a change of 0.63 eV, where 0.5 was allowed and predicting no change gives 1.03", "least_change_taken_as_resolved": "0.65 eV"}}, "failed": {"barrier for electrons": "an error in a change of 1.63 eV, against a bar of 0.50 and 1.60 for predicting no change"}}, "known_limit": "Against 12 measured cases on GaN and SiC, ten of this method's conduction edges were within about 0.8 eV, as often high as low. MgO's was about 3 eV too low, and that of an oxide of Al and Ti 1.5 eV too high. So a change in the barrier for electrons between insulators was no better than predicting none.", "caveats": ["By our own rule, a cell is partly crystallised if its cations' strongest Bragg peak is over half a perfect crystal's. Glassy ones have 0.15 to 0.4 of it, and some lie between.", "The hybrid's gaps of these glasses can miss those of real films by about 2 eV either way. Silica's is 9.9 eV against a measured 8.9 (Afanas'ev and Stesmans, 2000), and MgO's barriers on GaN are 2.3 eV for holes and 0.1 for electrons, against a measured 1.2 and 2.8 (Supardan and colleagues, 2019)."], "quench_ps": 13.8, "partly_crystallised": false, "density_g_cm3": 3.827, "optical_permittivity_zz": 3.274, "gap_ev": {"r2scan": 3.824, "hse06": 4.698, "dielectric_dependent_pbe0": 5.896, "dielectric_dependent_pbe0_with_vibrations": 5.664}, "cations": {"Si": {"anions_around": 4.0, "median_bond_angstrom": 1.648}, "Y": {"anions_around": 6.286, "median_bond_angstrom": 2.332}}, "largest_force_left_ev_angstrom": 0.028, "structure_from_learned_potential": {"lattice_angstrom": [[11.558, 0.0, 0.0], [0.0, 11.558, 0.0], [0.0, 0.0, 11.558]], "sites_fractional": [["O", 0.4175, 0.6503, 0.6151], ["O", 0.5686, 0.0392, 0.93], ["O", 0.057, 0.6477, 0.1545], ["O", 0.8028, 0.4685, 0.5073], ["N", 0.4998, 0.0026, 0.4926], ["O", 0.1948, 0.6201, 0.6403], ["Y", 0.7577, 0.3876, 0.1014], ["Y", 0.5425, 0.6922, 0.0672], ["Y", 0.562, 0.498, 0.2813], ["O", 0.033, 0.6575, 0.8112], ["Si", 0.8192, 0.3446, 0.8041], ["O", 0.3887, 0.2671, 0.4572], ["N", 0.0173, 0.1209, 0.3237], ["Y", 0.0209, 0.4479, 0.9178], ["Y", 0.3661, 0.0734, 0.6077], ["O", 0.5217, 0.5381, 0.4626], ["Si", 0.3869, 0.2458, 0.3132], ["Y", 0.1099, 0.9355, 0.3393], ["N", 0.8199, 0.7763, 0.5285], ["O", 0.6584, 0.9812, 0.7337], ["Si", 0.9261, 0.108, 0.4464], ["Si", 0.4857, 0.0061, 0.3491], ["Si", 0.0019, 0.1065, 0.1774], ["O", 0.6428, 0.5306, 0.1135], ["N", 0.9799, 0.9802, 0.5116], ["N", 0.9528, 0.868, 0.908], ["Si", 0.0727, 0.5768, 0.6991], ["O", 0.2527, 0.2532, 0.2739], ["O", 0.7508, 0.0187, 0.1758], ["N", 0.964, 0.4926, 0.3286], ["Si", 0.8236, 0.4937, 0.3711], ["O", 0.2144, 0.8114, 0.2058], ["O", 0.3437, 0.5832, 0.8169], ["O", 0.5959, 0.51, 0.6857], ["Y", 0.2656, 0.6263, 0.1949], ["O", 0.2914, 0.7972, 0.7439], ["Si", 0.7782, 0.1175, 0.0838], ["N", 0.1964, 0.4651, 0.9663], ["O", 0.2741, 0.639, 0.3802], ["Si", 0.022, 0.5185, 0.1936], ["N", 0.0917, 0.1626, 0.0746], ["O", 0.192, 0.3966, 0.4939], ["O", 0.8598, 0.479, 0.786], ["Y", 0.7857, 0.5951, 0.6527], ["Si", 0.3213, 0.9021, 0.1937], ["Si", 0.4899, 0.5267, 0.5964], ["Si", 0.307, 0.3384, 0.5502], ["O", 0.2032, 0.9787, 0.5692], ["O", 0.8179, 0.7435, 0.7726], ["O", 0.6164, 0.772, 0.4542], ["Y", 0.0676, 0.2674, 0.667], ["N", 0.9637, 0.2412, 0.5118], ["Si", 0.7448, 0.7445, 0.4068], ["Y", 0.0037, 0.0576, 0.9103], ["O", 0.372, 0.9067, 0.3277], ["O", 0.242, 0.707, 0.9835], ["O", 0.5266, 0.1802, 0.7356], ["O", 0.0135, 0.8421, 0.6681], ["O", 0.2485, 0.023, 0.1903], ["O", 0.0577, 0.0742, 0.724], ["O", 0.6868, 0.82, 0.0941], ["O", 0.3978, 0.4207, 0.6227], ["Y", 0.3005, 0.3495, 0.081], ["Si", 0.3114, 0.6688, 0.7091], ["O", 0.7507, 0.6153, 0.3475], ["O", 0.7422, 0.2942, 0.7003], ["O", 0.4657, 0.6613, 0.2471], ["O", 0.6779, 0.2139, 0.0915], ["O", 0.9799, 0.5945, 0.599], ["Y", 0.6809, 0.9543, 0.5415], ["O", 0.4411, 0.3574, 0.24], ["Si", 0.9516, 0.781, 0.7961], ["Y", 0.7675, 0.2762, 0.5158], ["O", 0.9403, 0.4573, 0.0935], ["O", 0.3185, 0.1634, 0.03], ["Y", 0.0824, 0.8157, 0.0467], ["O", 0.3871, 0.5548, 0.0488], ["O", 0.7292, 0.3523, 0.9122], ["O", 0.5796, 0.9267, 0.276], ["Y", 0.5027, 0.1501, 0.0717], ["Y", 0.0888, 0.3086, 0.3505], ["O", 0.4256, 0.9902, 0.763], ["N", 0.7798, 0.0971, 0.4563], ["Si", 0.2865, 0.576, 0.9476], ["N", 0.0483, 0.7756, 0.4226], ["Y", 0.3596, 0.8726, 0.9005], ["O", 0.8858, 0.1866, 0.1422], ["O", 0.4717, 0.3155, 0.9753], ["O", 0.5459, 0.7846, 0.9061], ["O", 0.9432, 0.2772, 0.8328], ["O", 0.7816, 0.8337, 0.3042], ["Si", 0.5494, 0.0525, 0.7908], ["Si", 0.2109, 0.0776, 0.0596], ["Y", 0.7139, 0.8822, 0.9034], ["Si", 0.9551, 0.8281, 0.5164], ["O", 0.8124, 0.0615, 0.9611], ["Si", 0.6991, 0.8965, 0.2101], ["O", 0.1512, 0.4573, 0.2171], ["Y", 0.4334, 0.7322, 0.4207], ["O", 0.0065, 0.9626, 0.1632], ["O", 0.2593, 0.2389, 0.6377], ["O", 0.4128, 0.8747, 0.095], ["Y", 0.1074, 0.5984, 0.4461], ["Si", 0.0761, 0.977, 0.625], ["O", 0.0923, 0.445, 0.7368], ["N", 0.1879, 0.9681, 0.9663], ["Y", 0.5565, 0.347, 0.8171], ["N", 0.4624, 0.1283, 0.2743], ["O", 0.7408, 0.3967, 0.3056]]}, "structure_after_r2scan": {"lattice_angstrom": [[11.598, 0.011, 0.481], [0.011, 11.132, 0.433], [0.481, 0.433, 11.808]], "sites_fractional": [["O", 0.4226, 0.6547, 0.6027], ["O", 0.5861, 0.0664, 0.9053], ["O", 0.081, 0.6494, 0.178], ["O", 0.7807, 0.4596, 0.5025], ["N", 0.4756, 0.9732, 0.4862], ["O", 0.2025, 0.635, 0.6609], ["Y", 0.7783, 0.3965, 0.1029], ["Y", 0.5506, 0.6751, 0.0662], ["Y", 0.5552, 0.4637, 0.2873], ["O", 0.0239, 0.6456, 0.8198], ["Si", 0.8435, 0.3362, 0.8215], ["O", 0.4038, 0.2875, 0.452], ["N", 0.9929, 0.1271, 0.3134], ["Y", 0.0458, 0.3797, 0.9569], ["Y", 0.3425, 0.0215, 0.621], ["O", 0.5222, 0.5324, 0.4544], ["Si", 0.3741, 0.2367, 0.3279], ["Y", 0.1375, 0.9836, 0.3722], ["N", 0.8265, 0.7629, 0.5163], ["O", 0.6588, 0.9697, 0.7207], ["Si", 0.9059, 0.1173, 0.4469], ["Si", 0.4668, 0.9982, 0.3462], ["Si", 0.9874, 0.1188, 0.1689], ["O", 0.6325, 0.5096, 0.1145], ["N", 0.9619, 0.9854, 0.5146], ["N", 0.9455, 0.8551, 0.9084], ["Si", 0.0818, 0.5702, 0.7177], ["O", 0.2409, 0.1891, 0.3518], ["O", 0.6896, 0.036, 0.162], ["N", 0.9703, 0.4862, 0.3431], ["Si", 0.8229, 0.4881, 0.3688], ["O", 0.2576, 0.7964, 0.1585], ["O", 0.3606, 0.6061, 0.814], ["O", 0.5948, 0.5035, 0.6715], ["Y", 0.281, 0.6097, 0.2124], ["O", 0.3214, 0.829, 0.7184], ["Si", 0.7646, 0.127, 0.071], ["N", 0.2059, 0.471, 0.9649], ["O", 0.2807, 0.6367, 0.3889], ["Si", 0.0367, 0.5129, 0.208], ["N", 0.0896, 0.1932, 0.0709], ["O", 0.1911, 0.3889, 0.5131], ["O", 0.8512, 0.4253, 0.9219], ["Y", 0.8001, 0.585, 0.6458], ["Si", 0.3188, 0.9186, 0.1806], ["Si", 0.4904, 0.5241, 0.5883], ["Si", 0.312, 0.3285, 0.5561], ["O", 0.1779, 0.9778, 0.5584], ["O", 0.8129, 0.7262, 0.7774], ["O", 0.6225, 0.7578, 0.4616], ["Y", 0.0628, 0.2732, 0.6639], ["N", 0.9602, 0.2331, 0.5189], ["Si", 0.751, 0.7447, 0.4014], ["Y", 0.9983, 0.0489, 0.9126], ["O", 0.3442, 0.9149, 0.3186], ["O", 0.2281, 0.7275, 0.9471], ["O", 0.5697, 0.19, 0.6886], ["O", 0.0007, 0.8351, 0.6684], ["O", 0.2148, 0.0197, 0.1833], ["O", 0.0431, 0.0683, 0.7215], ["O", 0.6836, 0.8155, 0.0995], ["O", 0.3959, 0.4135, 0.628], ["Y", 0.3158, 0.3607, 0.0692], ["Si", 0.3225, 0.6878, 0.7032], ["O", 0.7719, 0.6242, 0.3341], ["O", 0.8772, 0.3973, 0.6934], ["O", 0.4736, 0.643, 0.2431], ["O", 0.6784, 0.2396, 0.0564], ["O", 0.9975, 0.5885, 0.6138], ["Y", 0.6643, 0.9498, 0.5341], ["O", 0.3963, 0.3624, 0.2422], ["Si", 0.9432, 0.7672, 0.8026], ["Y", 0.7636, 0.2714, 0.5864], ["O", 0.9626, 0.4582, 0.1136], ["O", 0.3199, 0.1707, 0.0344], ["Y", 0.0822, 0.816, 0.0526], ["O", 0.3805, 0.5802, 0.0397], ["O", 0.7173, 0.287, 0.8028], ["O", 0.5523, 0.8965, 0.2804], ["Y", 0.5058, 0.1415, 0.0631], ["Y", 0.085, 0.3027, 0.3697], ["O", 0.4303, 0.0212, 0.7748], ["N", 0.761, 0.1159, 0.4746], ["Si", 0.2847, 0.5944, 0.9402], ["N", 0.0652, 0.7958, 0.4183], ["Y", 0.3622, 0.8808, 0.906], ["O", 0.8677, 0.1919, 0.1309], ["O", 0.4753, 0.3251, 0.9661], ["O", 0.5437, 0.798, 0.9166], ["O", 0.9528, 0.2431, 0.8421], ["O", 0.7693, 0.8577, 0.3022], ["Si", 0.5641, 0.0656, 0.7717], ["Si", 0.2013, 0.0927, 0.0514], ["Y", 0.7152, 0.8893, 0.9003], ["Si", 0.9554, 0.8305, 0.5064], ["O", 0.8074, 0.056, 0.9634], ["Si", 0.6788, 0.8955, 0.207], ["O", 0.162, 0.4398, 0.2243], ["Y", 0.4463, 0.7306, 0.4059], ["O", 0.9823, 0.9828, 0.1256], ["O", 0.2653, 0.2136, 0.6389], ["O", 0.4223, 0.9489, 0.0855], ["Y", 0.1061, 0.6064, 0.4511], ["Si", 0.0497, 0.9758, 0.6252], ["O", 0.0988, 0.4325, 0.7616], ["N", 0.1865, 0.9847, 0.9614], ["Y", 0.5374, 0.3433, 0.797], ["N", 0.4634, 0.1326, 0.2728], ["O", 0.747, 0.4039, 0.2946]]}, "run_times": ["r²SCAN and HSE06 on the channel's crystal in our DFT code (4 atoms): 11 s on 16 vCPUs (Intel Xeon).", "melt, quench and vibrations of the glass with PET-MAD, 6 runs (109 atoms): 2,587 to 2,685 s each on 4 vCPUs (AMD EPYC).", "r²SCAN relaxation of the glass in our DFT code, 6 runs (109 atoms): 189 to 656 s each on 16 vCPUs (AMD EPYC, Intel Xeon).", "levels of the glass in our DFT code, once with HSE06 and twice with dielectric-dependent PBE0, 6 runs (109 atoms): 185 to 458 s each on 16 vCPUs (AMD EPYC, Intel Xeon).", "melt and quench of the insulator on the channel with PET-MAD, 10 runs (290 atoms): 515 to 1,309 s each on 16 vCPUs (AMD EPYC, Intel Xeon).", "r²SCAN relaxation of the stack in our DFT code, 10 runs (380 atoms): 446 to 1,034 s each on 16 vCPUs (Intel Xeon)."]}